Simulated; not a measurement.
{"formula": "AgBiSCl2", "space_group": "Cmcm", "property": "point defect", "of": {"defect": "Cl vacancy"}, "method": {"name": "r²SCAN supercell at one k-point, searched from several starting structures in PBEsol, corrected for its size, and set against HSE06's band edges", "program": "VASP 6.6.1, with our DFT code for the band edges and the permittivity, and pydefect 0.10.1 for the correction", "known_error": "Seven anion vacancies' levels were 0.6 eV from measured ones on average; formation energies were 0.5 eV off for Schottky and Frenkel pairs, nearly all in halides, and a like calculation of neutral oxygen vacancies was 0.8 eV off."}, "notes": ["Charges from +1 to −1 were calculated, in a supercell of 50 atoms whose images lie 11.3 Å apart. There, at one mean-value k-point, away from Γ, VASP relaxed seven defect structures with PBEsol, and then, with r²SCAN, the best at each charge that the defect held. A relaxation stops, often at its first step in the second functional, once it is predicted to gain under 4 meV more in the first or 8 meV in the second, and that gain is counted. One that runs out of steps may have up to 50 meV left. The size correction (after Kumagai and Oba) uses a static permittivity taken as 14 to 166 by axis. In our DFT code's perturbation theory with r²SCAN a polar vibration is too near zero in frequency to fix the permittivity, and that vibration is taken as real and very soft.", "The remaining notes are on the crystal's structure and ground state.", "r²SCAN puts Cu's and Ag's filled d levels too high, so such a compound's gap is typically 1 to 2 eV too narrow, and can close.", "With spin–orbit coupling a gap in r²SCAN is usually too narrow, so it needn't be nearer the real one than the gap without."], "caution": "Some of these results are doubtful; see the notes after them.", "structure": {"cell": {"a": 4.022, "b": 13.846, "c": 8.741}, "sites": [["Ag", "4a", 0, 0, 0], ["Bi", "4c", 0, 0.2911, 0.25], ["S", "4c", 0, 0.9186, 0.25], ["Cl", "8f", 0, 0.3427, 0.5614]], "relaxed_in": "r²SCAN", "starting_structure": "a measured one from the Crystallography Open Database"}, "values": {"host_band_gap_eV": 1.96, "stable_charges": [1, -1], "further_charges_may_be_stable": true, "transition_levels": [{"charges": "+1/-1", "above_valence_band_eV": 1.66, "below_conduction_band_eV": 0.3}], "formation_energy_with_fermi_level_at_valence_band_top_eV": {"+1": -0.72, "-1": 2.6}, "formation_energy_with_fermi_level_in_mid_gap_eV": 0.26, "growth_for_these_energies": {"favours_the_defect": "most", "chemical_potentials_from_elements_at_0_K_eV": {"Cl": -1.46}, "in_equilibrium_with": ["elemental Ag", "solid BiSCl from the Materials Project"]}, "opposite_growth": {"chemical_potentials_from_elements_at_0_K_eV": {"Cl": -1.2}, "in_equilibrium_with": ["Cl₂ gas at 1000 K and 1 bar"], "adds_to_formation_energy_eV": 0.26}}, "ground_state": {"method": "r²SCAN", "program": "our DFT code", "energy_above_hull_meV_per_atom": 0, "magnetic_order": "none"}, "notes_on_the_results": {"notes": ["Aligned by the mean electrostatic potential, HSE06's valence-band top lies 0.55 eV below r²SCAN's, and its conduction-band bottom 0.13 eV above r²SCAN's, whose gap is 1.28 eV with the supercell's settings. These values leave out spin–orbit coupling, which narrows the ground state's gap by 0.39 eV. Unless it is said below, a deep level stays put while those edges move, so its depth changes by that edge's shift.", "The level (+1/−1) takes more than one electron at once (negative U), and there the charge 0 lies 0.12 eV higher with its electron self-trapped (and its self-interaction taken out).", "At a charge of +1, its 3 nearest Bi (at first 2.81 to 3.19 Å away) move by up to 0.3 Å outwards, its 2 nearest Ag (at first 3.01 Å away) move about 0.05 Å outwards, and its nearest Cl (at first 3.30 Å away) moves about 0.85 Å inwards. At a charge of −1, its 3 nearest Bi (at first 2.81 to 3.19 Å away) move by up to 0.1 Å outwards and 0.8 Å inwards, its 2 nearest Ag (at first 3.01 Å away) move about 0.85 Å inwards, and its nearest Cl (at first 3.30 Å away) moves about 0.15 Å inwards.", "The following capture's numbers are only for information, and aren't settled, since one of its two states is never stable. At a charge of 0 the defect can capture a hole from the valence-band top, which frees 1.78 eV. The atoms then move, by 14.7 amu^½ Å in mass-weighted distance, and give 1.20 eV to phonons, so the emission peaks at 0.58 eV. Of that relaxation, 0.22 eV is the correction for the cell's size, mostly for the ions' polarisation beyond it. The motion and its forces are only those within the cell. By the forces that set off that motion, the phonons' mean energy is 9 meV, and so the Huang–Rhys factor is 132. That makes the band 0.25 eV wide at half its height in the cold, and 0.59 eV at 300 K. The two states' parabolas cross 0.07 eV up, which is the classical barrier to capture without light. Any error in HSE06's gap passes into these energies. This capture is at the level (+1/0), 1.78 eV above the valence-band top and 0.18 eV below the conduction-band bottom. That isn't among the levels above, since the state at a charge of 0 misses being stable by 0.12 eV where it comes nearest. In that state the electron traps itself. 60% of its orbital is on one Bi. The Bi's 5 bonds to Cl, of 2.63 to 3.10 Å, change by between −0.10 and +0.78 Å, and its 2 bonds to S, of 2.71 Å, shorten by between 0.02 and 0.05 Å. The Bi moves 0.90 Å relative to those neighbours.", "With the Fermi level at the conduction-band bottom, S on Cl's site and a distant vacancy of S together cost 0.6 eV less, so there this vacancy may turn into such a pair.", "With the Fermi level at the valence-band top, the formation energy is 1.05 eV at a charge of 0. By these runs that charge is never stable.", "Cl₂ is taken as no richer than at 1000 K and 1 bar, and all else is at 0 K. With the Fermi level less than 0.72 eV above the valence-band top its energy is below zero, so it would form until it had pushed the Fermi level back."]}, "run_times": {"this_property": ["Our DFT code, r²SCAN single point, 2 runs (10 atoms): 8 s (40 k-points) and 18 s (162 k-points) on 4 vCPUs (AMD EPYC).", "Our DFT code, HSE06 single point with band energies (10 atoms, 81 k-points, bands at 2 k-points): 68 s on 16 vCPUs (AMD EPYC).", "Our DFT code, r²SCAN single point with band energies (10 atoms, 96 k-points, bands at 4 k-points): 12 s on 4 vCPUs (Intel Xeon).", "Our DFT code, r²SCAN DFPT Γ-point phonons, permittivity and Born charges with their ground state (10 atoms, 120 k-points, further k-points of its own for the field's response): 61 s on 16 vCPUs (AMD EPYC).", "Our DFT code, r²SCAN DFPT Γ-point phonons with their ground state (10 atoms, 400 k-points): 73 s on 16 vCPUs (AMD EPYC).", "pydefect, finite-size charge corrections, 14 runs: 2 to 4 s each on 4 vCPUs (AMD EPYC), summing to 36 s.", "Its runs, timed or not, include those on the perfect crystal, and any on an element, but not those behind its hull of competing phases."]}}